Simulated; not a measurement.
{"formula": "CuCrF5", "space_group": "C2/c", "property": "Bader charges", "method": {"name": "r²SCAN+U (U = 3 eV on Cu and 1 eV on Cr), with Bader's analysis of the density", "program": "our DFT code", "known_error": "In our tests on over 100 crystals, our DFT code's and VASP's mean charges of an element differed by 0.01 e in the median, and by about 0.3 e at most, in perchlorates, where our DFT code's match a calculation with all the electrons."}, "notes": ["A Bader charge is not an oxidation state: in a salt it's usually smaller, and in an alloy it also counts how the atoms share the space.", "Our own script averages the atoms' charges, and gives any maximum of the density on a bond between two like atoms of a non-metal or metalloid to those atoms.", "The remaining notes are on the crystal's structure and ground state.", "In our tests on five chlorides and bromides, the gap in r²SCAN with a U was up to 1.5 eV too narrow. We have tested no fluoride, whose gap may be several eV too narrow.", "r²SCAN+U can choose the wrong magnetic order, or give one to a crystal that really has none."], "structure": {"cell": {"a": 8.3, "b": 6.186, "c": 7.341, "beta": 116.15}, "sites": [["Cu", "4e", 0, 0.4726, 0.25], ["Cr", "4a", 0, 0, 0], ["F", "4e", 0, 0.0947, 0.25], ["F", "8f", 0.025, 0.2988, 0.9655], ["F", "8f", 0.2523, 0.044, 0.6373]], "relaxed_in": "r²SCAN+U (U = 3 eV on Cu and 1 eV on Cr)", "starting_structure": "a calculated one from the Open Quantum Materials Database"}, "values": {"mean_charges_e": {"Cu": 1.51, "Cr": 2.1, "F": -0.72}, "mean_basin_volumes_Å3": {"Cu": 9.0, "Cr": 7.5, "F": 13.6}}, "ground_state": {"method": "r²SCAN+U", "program": "our DFT code", "energy_above_hull_meV_per_atom": 52, "magnetic_order": "antiferromagnetic"}, "run_times": {"this_property": ["Our DFT code, r²SCAN+U single point with Bader charges (28 atoms, 120 k-points, spin-polarised): 36 s on 16 vCPUs (AMD EPYC)."]}}